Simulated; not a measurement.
{"formula": "C12H15N5O3", "space_group": "P-1", "property": "relaxed structure and formation energy", "method": {"name": "r²SCAN+rVV10", "program": "dft", "known_error": "On molecular and organic crystals with hydrogen in our tests, none with a Hubbard U, it put 14 formation energies 0.1 eV per atom below their measured enthalpies, and made volumes 5% too small, on average. Its competing phases and elements may have used any of our builds. Put on one zero, their energies agreed within 0.13 meV per atom in nine of ten, but about one magnetic run in fifty ended in another state."}, "notes": ["The hull is built from a list of measured and predicted phases of these elements, in the same method. Most of those were relaxed by a learned potential and then loosely by DFT, which in a few left the potential's cell as it was.", "The formation energy leaves out zero-point energy, which matters with so much hydrogen, and in our tests those of compounds rich in N–H bonds lay 0.06 to 0.19 eV per atom below their measured enthalpies.", "The cohesive energy is relative to free atoms, and not to free molecules.", "An organic compound can lie far above the hull and still keep, since its bonds change only over high barriers.", "The groups are judged by their atoms' distances, and leave out bonds to metals.", "A label such as C1 counts that element's sites, in the structure's order.", "The formation energy is relative to graphite, H₂ molecules, O₂ molecules and N₂ molecules.", "Our list of phases has no other structure of this formula, so none was compared.", "In a crystal of molecules, the gap in r²SCAN+rVV10 was typically 35 to 45% narrower than by G₀W₀ in our tests."], "structure": {"cell": {"a": 7.874, "b": 9.302, "c": 9.558, "alpha": 69.62, "beta": 70.52, "gamma": 81.28}, "sites": [["C", "2i", 0.0107, 0.2993, 0.4034], ["C", "2i", 0.0628, 0.6751, 0.0379], ["C", "2i", 0.1748, 0.8648, 0.1088], ["C", "2i", 0.1864, 0.9066, 0.8358], ["C", "2i", 0.2575, 0.0106, 0.0547], ["C", "2i", 0.2975, 0.0685, 0.1621], ["C", "2i", 0.3051, 0.0961, 0.8947], ["C", "2i", 0.2956, 0.5889, 0.5059], ["C", "2i", 0.3299, 0.1275, 0.6222], ["C", "2i", 0.3813, 0.2162, 0.0875], ["C", "2i", 0.4207, 0.2878, 0.9268], ["C", "2i", 0.4295, 0.2823, 0.1806], ["H", "2i", -0.0039, 0.6408, 0.1631], ["H", "2i", 0.0353, 0.3813, 0.2858], ["H", "2i", -0.0329, 0.6882, 0.974], ["H", "2i", 0.0538, 0.3436, 0.4768], ["H", "2i", 0.0821, 0.1907, 0.3978], ["H", "2i", 0.1679, 0.5893, 0.0093], ["H", "2i", 0.2055, 0.8148, 0.419], ["H", "2i", 0.2216, 0.7688, 0.598], ["H", "2i", 0.2473, 0.5435, 0.436], ["H", "2i", 0.2779, 0.0735, 0.5618], ["H", "2i", 0.2793, 0.2458, 0.6029], ["H", "2i", 0.2873, 0.5042, 0.6204], ["H", "2i", 0.4337, 0.6226, 0.4427], ["H", "2i", 0.4766, 0.124, 0.5806], ["H", "2i", 0.4855, 0.3974, 0.8725], ["O", "2i", 0.1312, 0.7778, 0.2442], ["O", "2i", 0.1497, 0.8614, 0.7437], ["O", "2i", 0.2675, 0.0016, 0.3058], ["N", "2i", 0.1428, 0.8223, 0.9927], ["N", "2i", 0.1843, 0.7269, 0.5266], ["N", "2i", 0.2704, 0.0418, 0.7898], ["N", "2i", 0.3844, 0.2313, 0.8303], ["N", "2i", 0.4699, 0.336, 0.2574]], "relaxed_in": "r²SCAN+rVV10", "before_relaxation": {"source": "a measured one from the Crystallography Open Database", "space_group": "P-1", "cell": {"a": 8.152, "b": 9.298, "c": 9.73, "alpha": 69.61, "beta": 70.74, "gamma": 79.45}, "sites": [["C", "2i", 0.0004, 0.2982, 0.4104], ["C", "2i", 0.0889, 0.6671, 0.0392], ["C", "2i", 0.1821, 0.8648, 0.1056], ["C", "2i", 0.1987, 0.8996, 0.8378], ["C", "2i", 0.257, 0.011, 0.0526], ["C", "2i", 0.2927, 0.0721, 0.1572], ["C", "2i", 0.3015, 0.0946, 0.8955], ["C", "2i", 0.304, 0.5987, 0.5028], ["C", "2i", 0.3251, 0.1202, 0.6281], ["C", "2i", 0.3678, 0.2188, 0.0836], ["C", "2i", 0.4031, 0.2888, 0.9276], ["C", "2i", 0.4088, 0.2896, 0.177], ["H", "2i", 0.0115, 0.645, 0.1442], ["H", "2i", 0.0158, 0.3709, 0.3069], ["H", "2i", 0.0234, 0.6689, 0.9703], ["H", "2i", 0.0348, 0.3436, 0.4729], ["H", "2i", 0.0732, 0.2028, 0.4051], ["H", "2i", 0.1854, 0.587, 0.0346], ["H", "2i", 0.1964, 0.8082, 0.4247], ["H", "2i", 0.2156, 0.7781, 0.5792], ["H", "2i", 0.269, 0.551, 0.4425], ["H", "2i", 0.2758, 0.076, 0.5739], ["H", "2i", 0.2832, 0.2289, 0.6111], ["H", "2i", 0.299, 0.5247, 0.6043], ["H", "2i", 0.4232, 0.6296, 0.4505], ["H", "2i", 0.4525, 0.1114, 0.5896], ["H", "2i", 0.4533, 0.3849, 0.8855], ["O", "2i", 0.139, 0.7813, 0.2386], ["O", "2i", 0.1683, 0.8502, 0.748], ["O", "2i", 0.2642, 0.0067, 0.299], ["N", "2i", 0.1587, 0.8176, 0.9918], ["N", "2i", 0.1842, 0.736, 0.5197], ["N", "2i", 0.2706, 0.0365, 0.793], ["N", "2i", 0.3717, 0.2306, 0.8307], ["N", "2i", 0.4408, 0.3469, 0.2516]]}}, "values": {"formation_energy_eV_per_atom": -0.249, "energy_above_hull_meV_per_atom": 178, "cohesive_energy_eV_per_atom": 4.82, "band_gap_eV": 3.2, "gap_is_direct": false, "least_direct_gap_eV": 3.25, "density_g_per_cm3": 1.49, "volume_Å3_per_atom": 8.83, "magnetic_order": "none", "covalent_groups_of_non_metals_per_formula_unit": {"C2H8N": 1, "C10H7N4O3": 1}, "dimensions_of_bonding": 0, "is_polar": false, "nearest_neighbours_Å": {"H–N": 1.03, "C–H": 1.08, "C–N": 1.16, "C–O": 1.22, "C–C": 1.39}, "neighbours": {"C1, C2, C8 and C9": "3 H at 1.08 to 1.09 Å and 1 N at 1.46 to 1.48 Å", "C3": "1 O at 1.23 Å, 1 N at 1.40 Å and 1 C at 1.44 Å", "C4": "1 O at 1.22 Å and 2 N at 1.37 and 1.38 Å", "C5 and C10": "3 C at 1.39 to 1.45 Å", "C6": "1 O at 1.25 Å and 2 C at 1.45 Å", "C7": "2 N at 1.34 and 1.38 Å and 1 C at 1.40 Å", "C11": "1 H at 1.09 Å, 1 N at 1.33 Å and 1 C at 1.39 Å (N–C–C 124°)", "C12": "1 N at 1.16 Å and 1 C at 1.41 Å (N–C–C 180°)", "H1, H2, H3, H4, H5, H6, H9, H10, H11, H12, H13, H14 and H15": "1 C at 1.08 to 1.09 Å", "H7": "1 N at 1.05 Å, facing 1 O at 1.74 Å (N–H···O 149°)", "H8": "1 N at 1.03 Å, facing 1 O at 1.78 Å (N–H···O 147°)", "O1, O2 and O3": "1 C at 1.22 to 1.25 Å", "N1 and N3": "3 C at 1.37 to 1.46 Å", "N2": "2 H at 1.03 and 1.05 Å (106° apart) and 2 C at 1.47 and 1.48 Å (C–N–C 114°)", "N4": "2 C at 1.33 and 1.34 Å (117° apart)", "N5": "1 C at 1.16 Å"}, "lowest_mixture_of_other_formulas": [{"formula": "NH4CH2O2N", "space_group": "Ibam", "share_of_atoms": 0.471, "formation_energy_eV_per_atom": -0.731, "structure_is_from": "the Materials Project"}, {"formula": "C", "share_of_atoms": 0.3}, {"formula": "NH3", "space_group": "P2_13", "share_of_atoms": 0.229, "formation_energy_eV_per_atom": -0.365, "structure_is_from": "the Materials Project"}], "energy_above_that_mixture_meV_per_atom": 178}, "measured": ["Measured at 120 K: a = 8.152 Å, b = 9.298 Å, c = 9.730 Å, α = 69.61°, β = 70.74° and γ = 79.45° (Quiroga et al., Acta Crystallographica C, 2010; COD 2017469). The relaxed volume is 5.0% smaller. In the measured cell, the relaxed fractional coordinates put every atom but H within 0.26 Å of its measured place, and every H within 0.46 Å. A measured place of H is often rough, above all where it was found with X-rays, which hardly see H and put it too near the atom that it is bonded to."], "notes_on_the_results": {"notes": ["DFT reaches this structure both by itself and after a learned potential has taken the relaxation's first steps. No distortion of lower symmetry was looked for, except any that an order of spins or orbitals brings, so the crystal may be unstable against one.", "The strongest bonds, judged by their lengths, form separate C₁₀H₇O₃N₄ and C₂H₈N groups, and the shortest contact between those is H–O at 1.74 Å. Between atoms other than H it is O–N at 2.69 Å.", "No moments survive from a start with parallel spins.", "The band gap is indirect, from the zone-boundary point k = (0.5, 0, 0.5) to the zone-boundary point k = (0, 0.5, 0.5). The least direct gap lies at a point near k = (0.22, 0.42, 0.39). Here k is in the reciprocal axes of the conventional cell."]}, "run_times": {"relaxation_and_ground_state": ["The learned potential PET-MAD, first guess at the structure, which DFT may not use (70 atoms): 67 s on 4 vCPUs (AMD EPYC).", "r²SCAN+rVV10 single point, 2 runs (70 atoms, spin-polarised): 15 s (18 k-points) and 23 s (3×3×3 k-mesh) on 16 vCPUs (AMD EPYC).", "r²SCAN+rVV10 relaxation, 5 runs (70 atoms): from 10 s (18 k-points, 2 steps) to 33 s (18 k-points, 15 steps) on 16 vCPUs (AMD EPYC), summing to 1.9 min.", "r²SCAN+rVV10 single point with band energies, 2 runs (70 atoms, 18 k-points): 20 s (bands at 44 k-points) and 28 s (bands at 77 k-points) on 16 vCPUs (AMD EPYC).", "Together these used 59 vCPU-minutes."]}}